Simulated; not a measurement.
{"formula": "Pd6Sn2Sb", "space_group": "P-62m", "property": "Bader charges", "method": {"name": "r²SCAN, with Bader's analysis of the density", "program": "our DFT code", "known_error": "In our tests on over 100 crystals, our DFT code's and VASP's mean charges of an element differed by 0.01 e in the median, and by about 0.3 e at most, in perchlorates, where our DFT code's match a calculation with all the electrons."}, "notes": ["A Bader charge is not an oxidation state: in a salt it's usually smaller, and in an alloy it also counts how the atoms share the space.", "Our own script averages the atoms' charges, and gives any maximum of the density on a bond between two like atoms of a non-metal or metalloid to those atoms.", "Electrons between the atoms, as in an electride, count as an atom's unless the density has a maximum there.", "The values leave out spin–orbit coupling."], "structure": {"cell": {"a": 7.359, "c": 3.292}, "sites": [["Pd", "3f", 0.2886, 0, 0], ["Pd", "3g", 0.6241, 0, 0.5], ["Sn", "2c", "1/3", "2/3", 0], ["Sb", "1b", 0, 0, 0.5]], "relaxed_in": "r²SCAN", "starting_structure": "a calculated one from the Alexandria database"}, "values": {"mean_charges_e": {"Pd": -0.32, "Sn": 0.68, "Sb": 0.53}, "mean_basin_volumes_Å3": {"Pd": 17.3, "Sn": 16.7, "Sb": 17.0}}, "ground_state": {"method": "r²SCAN", "program": "our DFT code", "energy_above_hull_meV_per_atom": 0, "magnetic_order": "none"}, "run_times": {"this_property": ["Our DFT code, r²SCAN single point with Bader charges (9 atoms, 735 k-points): 35 s on 4 vCPUs (AMD EPYC)."]}}